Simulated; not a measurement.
{"formula": "CaCuO2", "space_group": "Cmmm", "property": "dielectric response", "method": {"name": "PBEsol+U (U = 7 eV on Cu) perturbation theory, at 0 K, in its magnetic order", "program": "dft", "known_error": "In our tests of PBEsol on magnetic insulators, nearly all with a U, the electronic permittivity was typically 17% above the measured one (17 crystals, whose mean errors ran from 5 to 40%), and the static one typically 15% off, mostly too high, and at worst by about 43% (19, many measured at room temperature)."}, "notes": ["The indices and the reflectance, at normal incidence, hold well below the gap and above the vibrations, and the polarisability is by Clausius and Mossotti's relation. A single permittivity is a mean over directions, and the single index and the reflectance follow from the mean electronic permittivity. The principal indices are listed lowest first, and the birefringence is their spread.", "Tensors have x along a and y in the plane of a and b, and a Born tensor is that of the atom at its site's listed position, with a row for each direction of the field. An element's sites are numbered in the structure's order.", "The listed frequencies are harmonic, at Γ and transverse, with each degenerate set given once. Stability away from Γ wasn't calculated.", "The remaining notes are on the crystal's structure and ground state.", "The crystal's relaxation began in space group P2_12_12 with 16 atoms in the primitive cell, and ended within 0.03 Å of the higher symmetry of space group Cmmm.", "A real form can lie above another if it is made at high pressure or temperature. DFT can also misrank two forms, as r²SCAN puts rutile above anatase, and hcp Co above bcc.", "r²SCAN can choose the wrong magnetic order, or give one to a crystal that really has none."], "caution": "Some of these results are doubtful; see the notes after them.", "structure": {"cell": {"a": 5.408, "b": 11.029, "c": 3.143}, "sites": [["Ca", "4i", 0, 0.1357, 0], ["Cu", "4j", 0, 0.3775, 0.5], ["O", "4f", 0.25, 0.25, 0.5], ["O", "4h", 0.2461, 0, 0.5]], "relaxed_in": "r²SCAN", "starting_structure": "a calculated one from the Materials Project"}, "values": {"static_permittivity": 17.6, "electronic_permittivity": 7.28, "ionic_permittivity": 10.3, "refractive_index": 2.7, "principal_refractive_indices": [2.026, 2.976, 2.979], "birefringence": 0.953, "reflectance_below_the_gap": 0.211, "electronic_polarisability_Å3_per_formula_unit": 7.53, "static_permittivity_tensor": [[18.1, 0, 0], [0, 18.4, 0], [0, 0, 16.3]], "electronic_permittivity_tensor": [[8.86, 0, 0], [0, 8.88, 0], [0, 0, 4.11]], "born_charges_e": [{"site": "Ca", "mean": 2.64, "tensor": [[2.78, 0, 0], [0, 2.41, 0], [0, 0, 2.72]]}, {"site": "Cu", "mean": 1.65, "tensor": [[2.07, 0, 0], [0, 2.41, 0], [0, 0, 0.47]]}, {"site": "O1", "mean": -2.01, "tensor": [[-2.56, 1.0, 0], [-0.04, -1.8, 0], [0, 0, -1.67]]}, {"site": "O2", "mean": -2.28, "tensor": [[-2.29, 0, 0], [0, -3.02, 0], [0, 0, -1.52]]}], "infrared_active_frequencies_cm-1": [127, 180, 186, 215, 273, 281, 386, 401, 483, 509, 574], "permittivity_that_each_adds": [2.12, 1.52, 0.03, 1.09, 1.92, 0.88, 0.07, 1.28, 1.04, 0.33, 0.04], "other_optical_frequencies_cm-1": [92, 129, 149, 163, 199, 243, 282, 326, 415, 550], "highest_polar_longitudinal_frequency_cm-1": 589}, "measured": ["Measured on CaCuO2 (infinite-layer, P4/mmm): highest zone-centre phonon 573 cm⁻¹ (film, 300 K, infrared reflectivity)."], "ground_state": {"method": "r²SCAN", "program": "dft", "energy_above_hull_meV_per_atom": 57, "magnetic_order": "antiferromagnetic"}, "notes_on_the_results": {"notes": ["Perturbation theory here doesn't take r²SCAN with spin, so the crystal was relaxed again in PBEsol+U, with a U of 7 eV on Cu. These results are for that crystal, and the structure that is given is the one from which it began. The new cell is 0.6% smaller, and its gap on the k-mesh is 0.83 eV.", "Of the 10.3 that the ions add to the mean permittivity, 2.12 comes from the vibration at 127 cm⁻¹ (kinetic energy 51% O, 36% Ca and 13% Cu), 1.92 from that at 273 cm⁻¹ (79% O and 12% Ca) and 1.52 from that at 180 cm⁻¹ (69% Ca and 25% Cu). The polar vibrations' mean frequency, weighted by what each adds and taken over inverse squares, is 202 cm⁻¹.", "The lowest optical vibration's kinetic energy is 100% O, and the highest one's 96% O.", "With so narrow a gap the electronic permittivity can be far off.", "Whether it has a gap depends on its magnetic state, since it is a metal in at least one other that was tried.", "The structure's symmetry forbids piezoelectricity.", "A separate calculation in HSE06, on the structure that is given, gave a mean electronic permittivity of 4.62. HSE06 was usually the nearer to measurement in our tests on magnets, so this record's electronic permittivity and indices may be too high by more than its known error says. But with so narrow a gap HSE06's can be far off too.", "The remaining notes are on the crystal's structure and ground state.", "Another structure of this formula, one from the Materials Project in space group P4/mmm, lies 49 meV per atom below the crystal.", "Without a U, the gap in r²SCAN of a compound with moments on an open d shell can be several times too narrow."]}, "run_times": {"this_property": ["PBEsol+U single point, 3 runs (spin-polarised): from 17 s (16 atoms, 240 k-points) to 39 s (32 atoms, 24 k-points) on 4 vCPUs (AMD EPYC), summing to 88 s.", "PBEsol+U single point, 2 runs (32 atoms, spin-polarised): 17 s (108 k-points) and 30 s (128 k-points) on 16 vCPUs (AMD EPYC).", "PBEsol+U search for the lowest filling of the orbitals (32 atoms, 8 k-points, spin-polarised, light settings): 12 s on 4 vCPUs (AMD EPYC).", "PBEsol+U relaxation (32 atoms, 48 k-points, spin-polarised, 7 steps): 42 s on 16 vCPUs (AMD EPYC).", "PBEsol+U single point with band energies, 2 runs (16 atoms, 240 k-points, spin-polarised): 19 s (bands at 67 k-points) and 22 s (bands at 115 k-points) on 16 vCPUs (Intel Xeon).", "PBEsol+U DFPT Γ-point phonons, permittivity and Born charges with their ground state (16 atoms, 128 k-points, 320-point k-mesh for the field's response in a reduced basis, spin-polarised): 12 min on 16 vCPUs (AMD EPYC).", "Together these used 3.9 vCPU-hours."]}}